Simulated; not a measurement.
{"what": "The passage of one Mn atom through monolayer 1T-PtS₂ with one S vacancy in the upper face.", "series": ["Metals through monolayer 1T-PtS₂ with one S vacancy in the upper face (the metal changes)", "Mn through openings in monolayer 1T-PtS₂ (the opening changes)", "Mn through sheets with one chalcogen vacancy in the upper face (the sheet changes)"], "method": "Plane-wave PAW DFT in our DFT code, with a smooth cutoff about 570 eV, Gaussian smearing of 0.01 eV, a dipole correction and a search for lower electronic states at each minimum and top. Structures, and every value that names no other method, are from r²SCAN+rVV10 on Γ alone, at its own lattice constant. The values of HSE06+rVV10, rev-vdW-DF2, RPBE are single points at those structures, and not their own minima or saddles. HSE06's rVV10 has our DFT code's own fitted damping. RPBE has no dispersion. Each value under energies includes the change that r²SCAN+rVV10 gave on a Γ-centred 3×3 k-mesh. The periodic cell is neutral, with one guest, and the sheet free-standing, with no substrate, metal film or field. Energies are static, with no zero-point or thermal terms, and with collinear spin and no spin–orbit coupling.", "search": "The learned potential PET-MAD-S 1.6 proposed the structures: it dropped the atom on up to ten spots of each face (or of one, where they're alike) and put it at 16 random places in the sheet, all within 2.6 Å of the defect's middle, and relaxed 12 ways through, of which 3 had their minima relaxed in DFT. The minima and tops given here were then relaxed in r²SCAN+rVV10, with every atom free and the cell fixed, the tops by a climbing elastic band. The atom was also dropped into the widest channel, and straight over the potential's best landing, in r²SCAN+rVV10 itself. The path is the lowest over all those hops, which may be joined through copies by symmetry. Hops that looked far lower than the highest weren't climbed. No path was tried on which the atom stays behind in place of one of the sheet's, so a lower route may exist.", "lab_check": "The barriers are unchecked, as we found no measured one for a metal's passage through a known opening. Against related measurements, mostly on supported sheets or bulk crystals, r²SCAN+rVV10 missed two of our marks. Taking a top under the free atom's energy plus 0.3 eV as passable, it gave 4 of 5 reported outcomes (3 of them inferred with DFT's help), but not the only one that was blocked, Au at bilayer silica. For K on graphene it gave a binding 46% (0.46 eV) stronger, and a height just over 7% lower, than those on graphite, against marks of 25% and 7%. It met our marks on 6 bond lengths in graphene's holes (1.2% off on average; 4 are EXAFS fits of N-doped carbon powders) and on adatoms' sites and magnetism (5 of 6 right, but not Co's site).", "known_errors": "The search can miss a lower path or minimum. A second one, with other random starts and twice the effort, moved 5 of 58 random cases' barriers by over 0.1 eV: one down by 0.4 eV (53%), and four up by 8 to 14%. Another learned potential led DFT to a barrier over 0.1 eV lower in 2 of 27 (by 4 to 5%), and to such a deeper minimum in 1 of 28 (by 7% of its binding). Cells about twice as large moved 10 barriers by 0.05 eV on average (1.5% of their mean, but 45% of the smallest), and their binding energies by up to 7%, though the cases that depend most on the k-mesh weren't among them. In 4 cases VASP, on the same structures, differed by up to 0.02 eV in the barrier (at most 8%) and up to 0.13 eV in the binding energy (29% of that one).", "definitions": "A minimum counts if the guest has pulled none of the sheet's atoms from its place and lies within 3.4 Å of the defect's axis, or else only where no other was found. A landing is the lowest such one that an atom dropped from that side relaxed into, which can lie within the sheet, or at which the proposed paths stopped at over 1.8 Å from the middle on that side, if the way from there has the same top. A barrier is the path's top over that landing, so it leaves out the energy to get away again afterwards. The binding energy is the free atom's and the empty sheet's, less that of the deepest minimum that counts, which needn't lie on the path. A height is over the sheet's middle plane, as that lies about the atom. The solid metal is Mn started in its antiferromagnetic γ form, which in r²SCAN+rVV10 slides to bcc.", "empty_sheet": {"cell": "Pt16S31", "unstrained_lattice_constant_A": 3.524, "faces_are_alike": false, "widest_straight_channel_radius_to_the_nuclei_A": 1.98, "cell_moment_muB": {"r²SCAN+rVV10": 0.0, "HSE06+rVV10": 0.0, "rev-vdW-DF2": 0.0, "RPBE": 0.0}, "highest_filled_and_lowest_empty_level_from_the_upper_vacuum_eV": {"r²SCAN+rVV10": [-6.29, -5.02], "HSE06+rVV10": [-6.51, -4.86]}, "about": "This is the lowest form that was found from starts near the plain cut. One whose atoms have hopped to other sites could be lower.", "largest_move_as_the_opening_relaxed_A": 0.09}, "free_atom_moment_muB": {"r²SCAN+rVV10": 5.0, "HSE06+rVV10": 5.0, "rev-vdW-DF2": 5.0, "RPBE": 5.0}, "outcome": "On the way from below the atom meets a trap, out of which it has to climb about 2.2 eV in r²SCAN+rVV10, more than the barrier from that side.", "energies": {"barrier_from_above_eV": {"r²SCAN+rVV10": 1.98, "HSE06+rVV10": 2.09, "rev-vdW-DF2": 1.86, "RPBE": 1.89}, "barrier_from_below_eV": {"r²SCAN+rVV10": 1.38, "HSE06+rVV10": 1.74, "rev-vdW-DF2": 1.18, "RPBE": 1.39}, "binding_energy_eV": {"r²SCAN+rVV10": 4.04, "HSE06+rVV10": 3.67, "rev-vdW-DF2": 3.78, "RPBE": 3.1}, "top_over_the_free_atom_eV": {"r²SCAN+rVV10": -2.05, "HSE06+rVV10": -1.58, "rev-vdW-DF2": -1.93, "RPBE": -1.21}, "deepest_minimum_over_the_solid_metal_eV": {"r²SCAN+rVV10": -0.58}, "top_over_the_solid_metal_eV": {"r²SCAN+rVV10": 1.4}}, "agreement": {"barrier_from_above": "The 4 functionals span 0.23 eV (12% of r²SCAN+rVV10's value), and agree on the sign.", "binding_energy": "The 4 functionals span 0.94 eV (23% of r²SCAN+rVV10's value), and agree on the sign.", "top_over_the_free_atom": "The 4 functionals span 0.84 eV (41% of r²SCAN+rVV10's value), and agree on the sign."}, "rates": {"about": "log₁₀ of the passages a second of an atom at the upper landing, by Arrhenius's law with an assumed, and not calculated, attempt frequency of 10¹³ per second. It leaves out getting away on the far side, and the atom's leaving by easier ways.", "at_100_C": {"r²SCAN+rVV10": -13.7, "HSE06+rVV10": -15.2, "rev-vdW-DF2": -12.1, "RPBE": -12.5, "spread_in_decades": 3.1}, "at_400_C": {"r²SCAN+rVV10": -1.8, "HSE06+rVV10": -2.6, "rev-vdW-DF2": -0.9, "RPBE": -1.2, "spread_in_decades": 1.7}}, "landing_from_above": {"height_A": 1.34, "nearest_neighbours_A": {"Pt": [2.46, 2.46, 2.46]}, "guest_hirshfeld_moment_muB": 4.03, "guest_bader_charge_e": 0.97, "largest_move_of_a_sheet_atom_A": 0.15, "cell_moment_muB": {"r²SCAN+rVV10": 3.0, "HSE06+rVV10": 3.0, "rev-vdW-DF2": 3.0, "RPBE": 3.0}, "highest_filled_and_lowest_empty_level_from_the_upper_vacuum_eV": {"r²SCAN+rVV10": [-6.14, -4.67], "HSE06+rVV10": [-6.44, -4.57]}}, "landing_from_below": {"height_A": -2.23, "nearest_neighbours_A": {"S": [2.29, 2.43, 2.43], "Pt": [2.52]}, "guest_hirshfeld_moment_muB": 4.46, "guest_bader_charge_e": 1.16, "sheet_bonds_opened": ["Pt–S from 2.40 to 3.41 Å"], "largest_move_of_a_sheet_atom_A": 0.74, "cell_moment_muB": {"r²SCAN+rVV10": 5.0, "HSE06+rVV10": 5.0, "rev-vdW-DF2": 5.0, "RPBE": 5.0}, "highest_filled_and_lowest_empty_level_from_the_upper_vacuum_eV": {"r²SCAN+rVV10": [-5.8, -5.02], "HSE06+rVV10": [-6.21, -4.79]}}, "top_of_the_path": {"height_A": 0.05, "nearest_neighbours_A": {"S": [2.23, 2.29, 2.36], "Pt": [2.44, 2.73, 2.86]}, "guest_hirshfeld_moment_muB": 3.84, "guest_bader_charge_e": 1.18, "sheet_bonds_opened": ["Pt–S from 2.39 to 3.43 Å", "Pt–S from 2.40 to 4.40 Å", "Pt–S from 2.39 to 3.23 Å"], "sheet_bonds_made": ["Pt–Pt from 3.43 to 2.57 Å", "Pt–Pt from 3.43 to 2.58 Å"], "largest_move_of_a_sheet_atom_A": 1.51, "cell_moment_muB": {"r²SCAN+rVV10": 3.0, "HSE06+rVV10": 3.0, "rev-vdW-DF2": 3.0, "RPBE": 3.0}, "highest_filled_and_lowest_empty_level_from_the_upper_vacuum_eV": {"r²SCAN+rVV10": [-5.84, -5.45], "HSE06+rVV10": [-6.35, -5.4]}, "energy_of_bending_the_sheet_alone_eV": 4.4}, "lower_minimum_with_an_atom_of_the_sheet_out_of_its_place": {"under_the_deepest_that_counts_eV": 0.2, "height_A": -0.22, "from_the_axis_A": 2.15, "nearest_neighbours_A": {"S": [2.35, 2.35, 2.35, 2.38, 2.38], "Pt": [2.4]}, "sheet_bonds_opened": ["Pt–S from 2.34 to 3.28 Å", "Pt–S from 2.39 to 3.27 Å", "Pt–S from 2.40 to 4.75 Å", "Pt–S from 2.34 to 3.29 Å", "Pt–S from 2.39 to 3.27 Å"], "sheet_bonds_made": ["Pt–Pt from 3.43 to 2.56 Å", "Pt–Pt from 3.43 to 2.56 Å"]}, "path": {"about": "From above to below, in r²SCAN+rVV10, without the finer mesh. Energies count from the landing from above, and the images' include the smearing's entropy.", "steps": [{"minimum_eV": 0.0, "height_A": 1.34, "nearest_neighbours_A": {"Pt": [2.46, 2.46, 2.46]}}, {"hop": "climbed", "top_eV": 1.43, "images_height_A": [1.34, 1.57, 1.53, 1.44, 1.39, 1.45, 1.7, 1.9, 1.65], "images_eV": [0.0, 0.64, 1.43, 1.31, 1.31, 1.26, 1.13, 0.91, 0.83], "images_cell_moment_muB": [3.0, 3.0, 5.0, 5.0, 5.0, 5.0, 5.0, 5.0, 5.0]}, {"minimum_eV": 0.83, "height_A": 1.65, "nearest_neighbours_A": {"S": [2.31, 2.31], "Pt": [2.49]}}, {"hop": "climbed", "top_eV": 1.62, "images_height_A": [1.65, 1.85, 1.48, 0.59, 0.24, 0.14, 0.21, 0.59, 0.76], "images_eV": [0.83, 0.99, 1.19, 1.43, 1.57, 1.62, 1.47, 1.18, 1.06], "images_cell_moment_muB": [5.0, 5.0, 5.0, 3.0, 3.0, 3.0, 3.0, 5.0, 5.0]}, {"minimum_eV": 1.06, "height_A": 0.76, "nearest_neighbours_A": {"S": [2.29, 2.29, 2.3], "Pt": [2.44]}}, {"hop": "climbed", "top_eV": 1.95, "images_height_A": [0.76, 1.04, 0.57, 0.05, -0.22, -0.22], "images_eV": [1.06, 1.01, 1.34, 1.95, 0.7, -0.2], "images_cell_moment_muB": [5.0, 5.0, 3.0, 3.0, 3.0, 3.0], "its_dips_relaxed": [{"minimum_eV": 0.83, "height_A": 1.66, "nearest_neighbours_A": {"S": [2.31, 2.31], "Pt": [2.49]}}]}, {"minimum_eV": -0.2, "height_A": -0.22, "nearest_neighbours_A": {"S": [2.35, 2.35, 2.35, 2.38, 2.38], "Pt": [2.4]}}, {"hop": "climbed", "top_eV": 1.27, "images_height_A": [-0.22, -0.41, -0.65, -0.88, -1.21, -1.47], "images_eV": [-0.2, -0.06, 1.01, 1.27, 1.03, 0.96], "images_cell_moment_muB": [3.0, 3.0, 3.0, 5.0, 5.0, 5.0]}, {"minimum_eV": 0.96, "height_A": -1.47, "nearest_neighbours_A": {"S": [2.27, 2.27], "Pt": [2.51]}}, {"hop": "climbed", "top_eV": "at one of its ends", "images_height_A": [-1.47, -1.73, -1.97, -2.12, -2.23], "images_eV": [0.96, 0.92, 0.83, 0.73, 0.62], "images_cell_moment_muB": [5.0, 5.0, 5.0, 5.0, 5.0]}, {"minimum_eV": 0.62, "height_A": -2.23, "nearest_neighbours_A": {"S": [2.29, 2.43, 2.43], "Pt": [2.52]}}], "crosses_this_far_from_the_axis_A": 3.0, "higher_paths_tops_eV": [2.43, 2.51]}, "structures": {"about": "Cartesian positions in Å, from r²SCAN+rVV10, of the guest and of 24 of the sheet's atoms about its way.", "cell": [[14.094, 0.0, 0.0], [-7.047, 12.206, 0.0], [0.0, 0.0, 16.0]], "empty": ["Pt -1.71 0.99 -0.07", "S -1.75 -1.01 -1.29", "Pt -3.51 4.05 0.02", "S -1.72 3.00 1.23", "S -3.53 2.04 -1.23", "Pt 0.00 -1.98 -0.07", "S 1.73 -2.99 1.23", "S 0.00 -4.08 -1.23", "Pt 1.71 0.99 -0.07", "S 3.46 -0.01 1.23", "S 1.75 -1.01 -1.29", "Pt 0.00 4.06 -0.02", "S 1.72 3.00 1.23", "S 0.00 2.02 -1.29", "S -1.77 5.08 -1.25", "S 3.53 2.04 -1.23", "S 1.77 5.08 -1.25", "Pt -5.26 1.01 0.02", "S -3.46 -0.01 1.23", "S -5.28 -1.01 -1.25", "S -5.27 3.05 1.29", "Pt -3.51 -2.03 -0.02", "S -1.73 -2.99 1.23", "S -3.51 -4.07 -1.25"], "landing_from_above": ["Mn 0.00 0.00 1.33", "Pt -1.77 1.02 -0.03", "S -1.75 -1.01 -1.24", "Pt -3.53 4.07 0.01", "S -1.75 3.03 1.24", "S -3.64 2.10 -1.31", "Pt 0.00 -2.05 -0.02", "S 1.75 -3.04 1.25", "S 0.00 -4.20 -1.31", "Pt 1.77 1.02 -0.03", "S 3.50 0.00 1.25", "S 1.75 -1.01 -1.24", "Pt 0.00 4.07 0.00", "S 1.75 3.03 1.24", "S 0.00 2.02 -1.24", "S -1.76 5.08 -1.24", "S 3.64 2.10 -1.31", "S 1.76 5.08 -1.24", "Pt -5.29 1.02 0.01", "S -3.50 0.00 1.25", "S -5.28 -1.01 -1.24", "S -5.29 3.05 1.26", "Pt -3.52 -2.03 0.00", "S -1.75 -3.04 1.25", "S -3.52 -4.07 -1.24"], "landing_from_below": ["Mn -2.07 1.20 -2.18", "Pt -1.62 0.94 0.28", "S -1.71 -0.98 -1.17", "Pt -3.55 4.07 -0.10", "S -1.80 3.03 1.24", "S -4.02 2.32 -1.71", "Pt 0.07 -2.02 -0.02", "S 1.76 -3.02 1.26", "S 0.01 -4.16 -1.25", "Pt 1.79 0.95 -0.02", "S 3.50 -0.02 1.26", "S 1.80 -1.04 -1.23", "Pt -0.02 4.05 0.01", "S 1.74 2.99 1.26", "S -0.01 1.97 -1.17", "S -1.74 5.08 -1.28", "S 3.60 2.07 -1.25", "S 1.76 5.07 -1.22", "Pt -5.30 1.04 -0.10", "S -3.53 0.05 1.24", "S -5.27 -1.03 -1.28", "S -5.28 3.05 1.16", "Pt -3.52 -2.01 0.01", "S -1.72 -3.00 1.26", "S -3.51 -4.06 -1.22"], "top_of_the_path": ["Mn -2.55 1.61 0.14", "Pt -0.56 0.26 0.57", "S -1.74 -0.97 -1.16", "Pt -3.58 4.14 -0.01", "S -1.82 3.32 1.47", "S -3.88 2.25 -1.54", "Pt 0.03 -2.14 -0.14", "S 1.75 -3.04 1.20", "S 0.00 -4.20 -1.33", "Pt 1.80 1.03 -0.11", "S 3.49 0.00 1.20", "S 1.78 -1.03 -1.32", "Pt -0.03 4.09 0.07", "S 1.76 3.01 1.24", "S -0.14 2.00 -1.07", "S -1.78 5.10 -1.22", "S 3.59 2.08 -1.29", "S 1.71 5.06 -1.24", "Pt -5.35 1.05 -0.03", "S -3.68 -0.04 1.38", "S -5.29 -1.00 -1.25", "S -5.35 3.09 1.23", "Pt -3.52 -2.01 0.01", "S -1.73 -3.05 1.21", "S -3.52 -4.03 -1.27"]}, "run_times": ["relaxation with r²SCAN+rVV10 in our DFT code (3 atoms): 8 s on 8 vCPUs (AMD EPYC).", "starting structures, relaxed by the learned potential PET-MAD-S 1.6 (47 atoms): 30 s on 4 vCPUs (AMD EPYC).", "r²SCAN+rVV10 relaxations in our DFT code, with searches for lower electronic states, 32 runs (47 to 48 atoms): 68 to 1,416 s each on 16 vCPUs (AMD EPYC, AMD EPYC 9755, Intel Xeon).", "a search for resting places and paths, by the learned potential PET-MAD-S 1.6 (48 atoms): 1,033 s on 8 vCPUs (AMD EPYC).", "r²SCAN+rVV10 climbing elastic band in our DFT code, with a search for lower electronic states at its top, 7 runs (48 atoms): 722 to 2,382 s each on 16 vCPUs (AMD EPYC, Intel Xeon).", "single points in our DFT code, with searches for lower electronic states, by r²SCAN+rVV10, rev-vdW-DF2, RPBE, 5 runs (1 to 48 atoms): 75 to 1,194 s each on 16 vCPUs (AMD EPYC, Intel Xeon).", "HSE06+rVV10 single point in our DFT code, started from r²SCAN+rVV10's, with searches for lower electronic states, 3 runs (48 atoms): 496 to 1,336 s each on 16 vCPUs (AMD EPYC, Intel Xeon).", "single points in our DFT code, with searches for lower electronic states, by r²SCAN+rVV10 (47 atoms): 288 s on 16 vCPUs (AMD EPYC).", "HSE06+rVV10 single point in our DFT code, started from r²SCAN+rVV10's, with searches for lower electronic states, 2 runs (1 to 47 atoms): 17 to 29 s each on one H200.", "r²SCAN+rVV10 relaxation of the solid metal in our DFT code (2 atoms): 33 s on 8 vCPUs (AMD EPYC)."]}